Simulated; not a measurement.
{"formula": "LaCo2AsN", "space_group": "Cmcm", "property": "relaxed structure and formation energy", "method": {"name": "r²SCAN", "program": "dft", "known_error": "On magnetic metals in our tests, it missed measured formation enthalpies by 0.08 eV per atom and volumes by 2% on average. Its competing phases and elements may have used any of our builds. Put on one zero, their energies agreed within 0.13 meV per atom in nine of ten, but about one magnetic run in fifty ended in another state."}, "notes": ["A learned potential took the relaxation's first steps, and DFT finished it. No distortion of lower symmetry was looked for, except any that an order of spins or orbitals brings, so the crystal may be unstable against one.", "The hull is built from a list of measured and predicted phases of these elements, in the same method. Most of those were relaxed by a learned potential and then loosely by DFT, which in a few left the potential's cell as it was.", "In our tests the cohesive energies of 22 transition metals missed by 0.4 eV per atom on average, and a compound carries its elements' errors in proportion.", "The states at the Fermi level are averaged over about 0.1 eV.", "Our list of phases has no other structure of this formula, so none was compared.", "r²SCAN can give a metal moments that are too large, or that the real one lacks, and can choose the wrong order.", "r²SCAN puts the magnetic metals Cr, Fe and Co too low in energy beside many of their compounds, so this crystal's energy above the hull may be too high."], "structure": {"cell": {"a": 3.768, "b": 11.085, "c": 7}, "sites": [["La", "4c", 0, 0.4581, 0.25], ["Co", "8f", 0, 0.1671, 0.0521], ["As", "4c", 0, 0.7306, 0.25], ["N", "4a", 0, 0, 0]], "relaxed_in": "r²SCAN", "before_relaxation": {"source": "a calculated one from the Materials Project", "space_group": "Cmcm", "cell": {"a": 3.77, "b": 11.063, "c": 6.957}, "sites": [["La", "4c", 0, 0.4567, 0.25], ["Co", "8f", 0, 0.1637, 0.0527], ["As", "4c", 0, 0.7302, 0.25], ["N", "4a", 0, 0, 0]]}}, "values": {"formation_energy_eV_per_atom": -0.738, "energy_above_hull_meV_per_atom": 19, "cohesive_energy_eV_per_atom": 4.95, "band_gap_eV": 0.0, "states_at_fermi_level_per_eV_per_atom": 0.53, "unenhanced_sommerfeld_coefficient_mJ_per_K2_per_mol_of_atoms": 1.26, "density_g_per_cm3": 7.85, "volume_Å3_per_atom": 14.62, "magnetic_order": "antiferromagnetic", "kind_of_order_is_decided_in_this_method": true, "net_moment_μB_per_formula_unit": 0.0, "dimensions_of_bonding": 3, "is_polar": false, "nearest_neighbours_Å": {"Co–N": 1.89, "Co–As": 2.4, "La–N": 2.61}, "neighbours": {"La": "4 N at 2.61 Å, 3 As (1 at 3.02 and 2 at 3.15 Å), 10 Co (4 at 3.15, 4 at 3.29 and 2 at 3.51 Å) and 4 La (2 at 3.62 and 2 at 3.77 Å) [2 more As at 4.08 Å]", "Co": "1 N at 1.89 Å, 3 As (1 at 2.40 and 2 at 2.44 Å), 3 Co (2 at 2.73 and 1 at 2.77 Å) and 4 La (2 at 3.15 and 2 at 3.29 Å) [CoNAs₃ tetrahedron, angles 101 to 113°]", "As": "6 Co (2 at 2.40 and 4 at 2.44 Å) and 3 La (1 at 3.02 and 2 at 3.15 Å)", "N": "2 Co at 1.89 Å (180° apart) and 4 La at 2.61 Å"}, "lowest_mixture_of_other_formulas": [{"formula": "LaCoAsN", "space_group": "P4/nmm", "share_of_atoms": 0.8, "formation_energy_eV_per_atom": -0.946, "structure_is_by_analogy": true}, {"formula": "Co", "share_of_atoms": 0.2}], "energy_above_that_mixture_meV_per_atom": 19}, "measured": ["Measured: band gap 0 eV (metallic, no gap)."], "notes_on_the_results": {"notes": ["Through its 3 As and 4 N, La shares faces with 2 La, edges with 2 La and 10 Co, and corners with 8 La and 6 Co. Through its 3 As and 1 N, Co shares edges with 5 La and 3 Co, and corners with 3 La and 10 Co (Co–As/N–Co 101 to 180°).", "The formation energy is relative to double hcp La, ferromagnetic fcc Co (lower in r²SCAN than its usual form), black As (not its usual form) and N₂ molecules.", "The relaxed crystal is itself among the listed phases, one from the Materials Project, and the Materials Project or the COD lists a sample in its space group."]}, "run_times": {"relaxation_and_ground_state": ["r²SCAN single point, 5 runs (10 atoms): from 11 s (72 k-points, spin-polarised) to 32 s (300 k-points, spin-polarised, light settings) on 4 vCPUs (AMD EPYC), summing to 96 s.", "r²SCAN single point, 12 runs (spin-polarised): from 12 s (20 atoms, 150 k-points, light settings) to 27 s (10 atoms, 600 k-points) on 16 vCPUs (AMD EPYC), summing to 3.5 min.", "r²SCAN relaxation, 3 runs (spin-polarised): from 19 s (10 atoms, 300 k-points, 6 steps) to 44 s (10 atoms, 300 k-points, 9 steps) on 16 vCPUs (AMD EPYC), summing to 1.8 min.", "r²SCAN single point (10 atoms, 300 k-points, spin-polarised, light settings): 93 s on 4 vCPUs (AMD EPYC).", "r²SCAN single point with band energies (10 atoms, 600 k-points, bands at 406 k-points, spin-polarised): 42 s on 16 vCPUs (Intel Xeon).", "Together these used 1.8 vCPU-hours."]}}